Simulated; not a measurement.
{"formula": "Ba2InO", "space_group": "Cmcm", "property": "relaxed structure and formation energy", "method": {"name": "r²SCAN+rVV10", "program": "dft", "known_error": "On compounds with a large volume per atom in our tests, it missed measured formation enthalpies by 0.06 eV per atom and volumes by 1.7% on average. Its competing phases and elements may have used any of our builds. Put on one zero, their energies agreed within 0.13 meV per atom in nine of ten, but about one magnetic run in fifty ended in another state."}, "notes": ["A learned potential took the relaxation's first steps, and DFT finished it. No distortion of lower symmetry was looked for, except any that an order of spins or orbitals brings, so the crystal may be unstable against one.", "The hull is built from a list of measured and predicted phases of these elements, in the same method. Most of those were relaxed by a learned potential and then loosely by DFT, which in a few left the potential's cell as it was.", "The states at the Fermi level are averaged over about 0.1 eV.", "A label such as Ba1 counts that element's sites, in the structure's order.", "The formation energy is relative to bcc Ba, fcc In and O₂ molecules.", "Our list of phases has no other structure of this formula, so none was compared."], "caution": "Some of these results are doubtful; see the notes after them.", "structure": {"cell": {"a": 4.02, "b": 21.277, "c": 5.376}, "sites": [["Ba", "4c", 0, 0.1053, 0.25], ["Ba", "4c", 0, 0.2891, 0.25], ["In", "4c", 0, 0.4596, 0.25], ["O", "4c", 0, 0.7093, 0.25]], "relaxed_in": "r²SCAN+rVV10", "before_relaxation": {"source": "a calculated one from the Alexandria database", "space_group": "Cmcm", "cell": {"a": 4.159, "b": 21.646, "c": 5.473}, "sites": [["Ba", "4c", 0, 0.1014, 0.25], ["Ba", "4c", 0, 0.2888, 0.25], ["In", "4c", 0, 0.4594, 0.25], ["O", "4c", 0, 0.7126, 0.25]]}}, "values": {"formation_energy_eV_per_atom": -1.617, "energy_above_hull_meV_per_atom": 96, "cohesive_energy_eV_per_atom": 4.1, "band_gap_eV": 0.0, "states_at_fermi_level_per_eV_per_atom": 0.31, "unenhanced_sommerfeld_coefficient_mJ_per_K2_per_mol_of_atoms": 0.73, "density_g_per_cm3": 5.86, "volume_Å3_per_atom": 28.74, "magnetic_order": "none", "dimensions_of_bonding": 3, "is_polar": false, "nearest_neighbours_Å": {"Ba–O": 2.63, "In–In": 3.19}, "neighbours": {"Ba1": "2 O at 2.99 Å (84° apart) and 6 In (4 at 3.63 and 2 at 3.69 Å)", "Ba2": "4 O (2 at 2.63 and 2 at 2.69 Å) and 1 In at 3.63 Å [BaO₄, with angles of 90, 100 and 179°]", "In": "2 In at 3.19 Å (115° apart) and 7 Ba (5 at 3.63 and 2 at 3.69 Å)", "O": "6 Ba (2 at 2.63, 2 at 2.69 and 2 at 2.99 Å) [OBa₆ octahedron, uneven bonds, angles 84 to 100°]"}, "shortest_distances_of_other_pairs_Å": {"Ba–Ba": 3.75}, "lowest_mixture_of_other_formulas": [{"formula": "Ba11In6O3", "space_group": "I4/mcm", "share_of_atoms": 0.5, "formation_energy_eV_per_atom": -1.245, "structure_is_from": "the Materials Project"}, {"formula": "BaO", "space_group": "Fm-3m", "share_of_atoms": 0.35, "formation_energy_eV_per_atom": -2.831, "structure_is_from": "the Materials Project"}, {"formula": "BaIn2", "space_group": "Imma", "share_of_atoms": 0.15, "formation_energy_eV_per_atom": -0.664, "structure_is_from": "the Materials Project"}], "energy_above_that_mixture_meV_per_atom": 96}, "notes_on_the_results": {"notes": ["In a separate calculation of its elastic constants at 0 K, a strain lowered the structure's energy, so it came out mechanically unstable. These values are for it undistorted.", "Through its 2 O, Ba1 shares an edge with 1 Ba, and corners with 8 Ba (Ba–O–Ba 84 to 172°). Through its 4 O, Ba2 shares edges with 5 Ba, and corners with 10 Ba (Ba–O–Ba 91 to 179°). That count leaves out In.", "No moments survive from a start with parallel spins."]}, "run_times": {"relaxation_and_ground_state": ["The learned potential PET-MAD, first guess at the structure, which DFT may not use (8 atoms): 19 s on 4 vCPUs (Intel Xeon).", "r²SCAN+rVV10 single point, 4 runs (8 atoms): from 8 s (189 k-points, light settings) to 21 s (48 k-points, spin-polarised) on 4 vCPUs, summing to 52 s.", "r²SCAN+rVV10 relaxation (8 atoms, 189 k-points, 6 steps): 10 s on 16 vCPUs (AMD EPYC).", "r²SCAN+rVV10 relaxation (8 atoms, 384 k-points, 5 steps): 4 s on one H100 GPU.", "r²SCAN+rVV10 single point with band energies (8 atoms, 200 k-points, bands at 186 k-points): 3 s on one H100 GPU.", "Together these used 7.4 vCPU-minutes and 7 s of an H100."]}}